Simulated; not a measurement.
{"formula": "IrSbP", "space_group": "P2_1/c", "property": "point defect", "of": {"defect": "interstitial H"}, "method": {"name": "DD-RSH-CAM supercell at one k-point, with the atoms held where r²SCAN left them after a search in PBEsol, and corrected for its size", "program": "VASP 6.6.1, with our DFT code for the band gap and the permittivities, and pydefect 0.10.1 for the correction", "known_error": "Hydrogen's levels were 0.13 eV from measured ones on average in eight semiconductors."}, "notes": ["Charges from +1 to −1 were calculated, in a supercell of 72 atoms whose images lie 11.7 Å apart. There, at one mean-value k-point, away from Γ, VASP relaxed 14 defect structures with PBEsol, and then, with r²SCAN, the best at each charge that the defect held. A relaxation stops, often at its first step in the second functional, once it is predicted to gain under 4 meV more in the first or 8 meV in the second, and that gain is counted. One that runs out of steps may have up to 50 meV left. The size correction (after Kumagai and Oba) uses a static permittivity of 24 to 25 by axis.", "Only its likeliest places were calculated, so a lower one may have been missed. Only the nearest neighbours are listed, so longer bonds may be left out."], "caution": "Some of these results are doubtful; see the notes after them.", "structure": {"cell": {"a": 6.246, "b": 6.19, "c": 6.265, "beta": 112.44}, "sites": [["Ir", "4e", 0.2058, 0.0168, 0.2018], ["Sb", "4e", 0.3434, 0.623, 0.1372], ["P", "4e", 0.1487, 0.136, 0.8254]], "relaxed_in": "r²SCAN", "starting_structure": "a calculated one from the Alexandria database"}, "values": {"host_band_gap_eV": 1.22, "stable_charges": [1, 0, -1], "transition_levels": [{"charges": "+1/0", "above_valence_band_eV": null, "below_conduction_band_eV": null}, {"charges": "0/-1", "above_valence_band_eV": null, "below_conduction_band_eV": null}]}, "ground_state": {"method": "r²SCAN", "program": "our DFT code", "energy_above_hull_meV_per_atom": 0, "magnetic_order": "none"}, "notes_on_the_results": {"notes": ["VASP then ran DD-RSH-CAM on three of the defect's structures and on the perfect cell, with the atoms held. Those are the states that were stable in r²SCAN or might become so, and the hybrid hasn't tested any other charge. The valence-band top is the perfect cell's highest level, moved by r²SCAN's step from its k-point to the true top, and the gap of 1.2 eV is DD-RSH-CAM's by our DFT code. These values leave out spin–orbit coupling, which narrows the ground state's gap by 0.05 eV. DD-RSH-CAM's share of exact exchange falls from 100% at short range to 6% at long range, which is the inverse of the crystal's electronic permittivity, and is half way between at 0.3 Å. Where a band edge is made of d levels whose shell isn't full, DD-RSH-CAM's gap can be far too wide: by 1 to 3 eV in the monoxides from MnO to NiO (Liu et al., 2020, J. Phys.: Condens. Matter 32, 015502). In our tests it is 0.7 eV too wide in TiO₂, whose shell is empty, and in LiCoO₂, whose cobalt has no moment, it is 6.5 eV where HSE06 gives 4.2.", "A carrier is widely spread in the hybrid. In so small a cell its exchange with itself and the size correction then make its level too deep, so that isn't settled.", "As the Fermi level rises through the gap, the defect's charge goes from +1 to 0, then −1. (+1/0) isn't settled, and came out 0.85 eV above the valence-band top and 0.37 eV below the conduction-band bottom. (0/−1) isn't settled, and came out 0.92 eV above the valence-band top and 0.29 eV below the conduction-band bottom.", "Counting from the valence-band top, the study from r²SCAN's energies, in HSE06's gap of 1.5 eV, has (+1/−1) at 1.08 eV. That puts (+1/−1) 0.38 eV below HSE06's conduction-band bottom.", "At a charge of +1, it has 1 Ir at 1.61 Å. At a charge of 0, with one unpaired electron and 45% of the atoms' spin on two Ir, it has 1 P at 1.57 Å and 1 Ir at 1.73 Å. At a charge of −1, it has 1 P at 1.45 Å.", "At a charge of 0 a carrier has a wide orbital, which in so small a cell gains up to 0.10 eV too much by exchange with itself, so it may be bound that much less.", "The remaining notes are on the crystal's structure and ground state.", "Without spin–orbit coupling, a narrow gap in r²SCAN of a compound of Sb, Te, Hg or Tl can be too wide as well as too narrow."]}, "run_times": {"this_property": ["Our DFT code, r²SCAN DFPT permittivity and Born charges with their ground state (12 atoms, 5×5×5 k-mesh, further k-points of its own for the field's response): 1.8 min on 16 vCPUs (AMD EPYC).", "Our DFT code, RPA@r²SCAN dielectric matrix at one q-point with its ground state (12 atoms, 4 k-points, 934 empty bands, 150 eV screening cutoff): 34 s on 16 vCPUs (AMD EPYC).", "Our DFT code, DD-RSH-CAM single point (12 atoms, 72 k-points): 2.3 min on 16 vCPUs (AMD EPYC).", "Our DFT code, DD-RSH-CAM's screened stand-in single point with band energies (12 atoms, 72 k-points, bands at 7 k-points): 2.1 min on 16 vCPUs (AMD EPYC).", "Our DFT code, r²SCAN single point (12 atoms, 48 k-points): 11 s on 4 vCPUs (Intel Xeon).", "Our DFT code, HSE06 single point with band energies (12 atoms, 72 k-points, bands at 7 k-points): 3.3 min on 16 vCPUs (AMD EPYC).", "Our DFT code, r²SCAN single point with band energies (12 atoms, 96 k-points, bands at 4 k-points): 18 s on 4 vCPUs (AMD EPYC).", "Our DFT code, r²SCAN DFPT Γ-point phonons, permittivity and Born charges with their ground state (12 atoms, 5×5×5 k-mesh, further k-points of its own for the field's response): 1.9 min on 16 vCPUs (AMD EPYC).", "pydefect, finite-size charge corrections, 16 runs: 2 to 3 s each on 4 vCPUs (AMD EPYC), summing to 41 s.", "Its runs, timed or not, include those on the perfect crystal, and the semilocal search for the defect's structures."]}}